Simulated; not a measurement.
{"formula": "CIF3", "space_group": "Cmce", "property": "orbital make-up of the electronic states", "method": {"name": "r²SCAN+rVV10, with Löwdin's projections of the states", "program": "our DFT code", "known_error": "In our tests on 61 crystals, our DFT code and VASP agreed within 0.05 eV on a centre and 1 point on a share nine times in ten, but another choice of orbitals often changes a share by 10 to 60% of itself, and typically moves a centre by 0.1 eV, or by 0.3 for an early metal's d and 0.7 for a metal's p."}, "notes": ["Our DFT code projects the states on free atoms' orbitals, made orthogonal by Löwdin's method, and our own script averages over energy, so counts and shares are approximate.", "A shell's centre is the mean energy of the middle 80% of its filled states, over all its element's atoms, and its marks are the means around their 10% and 90% points. Its count includes its share of the bonds, so a formally empty shell has one too.", "Energies are from the valence-band top, and states are counted down to −12 eV. A shell may have gaps between its marks, so its centre is a mean and needn't be a level. Weight in a distant band can pull a mark far out, and the centre too.", "The shares of the highest filled and the lowest empty state are means over any states that are degenerate with them. Those within 0.3 eV can differ, since a flatter band nearby can outweigh that state.", "The rest of the states lies in shells that aren't named, such as most elements' outer s, or in no orbital, as between the atoms.", "These states are calculated without spin–orbit coupling, which would split I 5p.", "The remaining notes are on the crystal's structure and ground state.", "In a crystal of molecules, the gap in r²SCAN+rVV10 was typically 35 to 45% narrower than by G₀W₀ in our tests.", "With spin–orbit coupling a gap in r²SCAN+rVV10 is usually too narrow, so it needn't be nearer the real one than the gap without."], "caution": "Some of these results are doubtful; see the notes after them.", "values": {"filled_shells": {"C 2p": {"electrons_per_atom": 1.4, "centre_eV": -8.32, "lower_mark_eV": -10.3, "upper_mark_eV": -3.3}, "I 5p": {"electrons_per_atom": 4.9, "centre_eV": -1.11, "lower_mark_eV": -3.6, "upper_mark_eV": -0.3}, "F 2p": {"electrons_per_atom": 5.2, "centre_eV": -6.01, "lower_mark_eV": -9.6, "upper_mark_eV": -3.8}}, "shares_within_0.3_eV_of_the_valence_band_top_percent": {"I 5p": 96, "F 2p": 2, "C 2p": 1, "the rest": 1}, "shares_within_0.3_eV_of_the_conduction_band_bottom_percent": {"I 5p": 45, "C 2p": 18, "F 2p": 7, "the rest": 29}, "shares_of_the_highest_filled_state_percent": {"I 5p": 97, "F 2p": 2, "C 2p": 1}, "shares_of_the_lowest_empty_state_percent": {"I 5p": 44, "C 2p": 19, "F 2p": 8, "the rest": 30}}, "structure": {"cell": {"a": 6.971, "b": 5.737, "c": 19.572}, "sites": [["C", "8f", 0, 0.1317, 0.0948], ["I", "8f", 0, 0.1477, 0.6848], ["F", "8f", 0, 0.0922, 0.8876], ["F", "16g", 0.1547, 0.1737, 0.0571]], "relaxed_in": "r²SCAN+rVV10", "starting_structure": "a calculated one from the Materials Project"}, "ground_state": {"method": "r²SCAN+rVV10", "program": "our DFT code", "energy_above_hull_meV_per_atom": 191, "magnetic_order": "none"}, "notes_on_the_results": {"notes": ["What a shell has below the lowest energy that is counted, as in the 2s bands of N, O and F, is left out, so its count can be short. That limit may run through a band here, so the marks and centres of C 2p may depend on it."]}, "run_times": {"this_property": ["Our DFT code, r²SCAN+rVV10 single point with density of states (20 atoms, 108 k-points, 507-point k-mesh for the density of states): 50 s on 16 vCPUs (Intel Xeon)."]}}